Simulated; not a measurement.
{"formula": "Ni4Ga3Al", "space_group": "P4/mmm", "property": "relaxed structure and formation energy", "method": {"name": "r²SCAN", "program": "dft", "known_error": "On alloys and other crystals with few anions or none in our tests, it missed measured formation enthalpies by 0.05 eV per atom and volumes by 1.5% on average. Its competing phases and elements may have used any of our builds. Put on one zero, their energies agreed within 0.13 meV per atom in nine of ten, but about one magnetic run in fifty ended in another state."}, "notes": ["A learned potential took the relaxation's first steps, and DFT finished it. No distortion of lower symmetry was looked for, except any that an order of spins or orbitals brings, so the crystal may be unstable against one.", "The hull is built from a list of measured and predicted phases of these elements, in the same method. Most of those were relaxed by a learned potential and then loosely by DFT, which in a few left the potential's cell as it was.", "In our tests the cohesive energies of 22 transition metals missed by 0.4 eV per atom on average, and a compound carries its elements' errors in proportion.", "The states at the Fermi level are averaged over about 0.1 eV.", "A label such as Ni1 counts that element's sites, in the structure's order.", "The formation energy is relative to ferromagnetic fcc Ni, α-Ga and fcc Al."], "values": {"formation_energy_eV_per_atom": -0.442, "energy_above_hull_meV_per_atom": 28, "cohesive_energy_eV_per_atom": 4.28, "band_gap_eV": 0.0, "states_at_fermi_level_per_eV_per_atom": 0.4, "unenhanced_sommerfeld_coefficient_mJ_per_K2_per_mol_of_atoms": 0.95, "density_g_per_cm3": 8.24, "volume_Å3_per_atom": 11.87, "magnetic_order": "none", "dimensions_of_bonding": 3, "is_polar": false, "nearest_neighbours_Å": {"Ni–Al": 2.48, "Ni–Ga": 2.49}, "neighbours": {"Ni1": "8 Ga at 2.49 Å and 6 Ni (1 at 2.87 and 5 at 2.88 Å)", "Ni2": "4 Al at 2.48 Å, 4 Ga at 2.49 Å and 6 Ni (1 at 2.85, 1 at 2.87 and 4 at 2.88 Å)", "Ga1": "8 Ni at 2.49 Å and 6 Ga at 2.88 Å", "Ga2": "8 Ni at 2.49 Å, 1 Al at 2.85 Å and 5 Ga at 2.88 Å", "Al": "8 Ni at 2.48 Å, 2 Ga at 2.85 Å and 4 Al at 2.88 Å"}, "lowest_mixture_of_other_formulas": [{"formula": "NiGa", "space_group": "P6/mmm", "share_of_atoms": 0.75, "formation_energy_eV_per_atom": -0.402, "structure_is_by_analogy": true}, {"formula": "NiAl", "space_group": "Pm-3m", "share_of_atoms": 0.25, "formation_energy_eV_per_atom": -0.676, "structure_is_from": "the Materials Project"}], "energy_above_that_mixture_meV_per_atom": 28}, "structure": {"cell": {"a": 2.878, "c": 11.462}, "sites": [["Ni", "2g", 0, 0, 0.1254], ["Ni", "2g", 0, 0, 0.3759], ["Ga", "1c", 0.5, 0.5, 0], ["Ga", "2h", 0.5, 0.5, 0.2513], ["Al", "1d", 0.5, 0.5, 0.5]], "relaxed_in": "r²SCAN", "before_relaxation": {"source": "a calculated one from the Alexandria database", "space_group": "P4/mmm", "cell": {"a": 2.915, "c": 11.597}, "sites": [["Ni", "2g", 0, 0, 0.126], ["Ni", "2g", 0, 0, 0.377], ["Ga", "1c", 0.5, 0.5, 0], ["Ga", "2h", 0.5, 0.5, 0.2518], ["Al", "1d", 0.5, 0.5, 0.5]]}}, "notes_on_the_results": {"notes": ["Another structure of this formula, one from OQMD in space group R3, lies 15 meV per atom below the crystal. That structure has a formation energy of −0.457 eV per atom and 12.1 Å³ per atom, and is listed with 8 atoms in its primitive cell. On its own mesh of k-points, that structure's gap is zero in r²SCAN.", "The NiGa in the mixture lies 41 meV per atom below a measured form, which is in space group Pm-3m (COD 1523760).", "No lower state came from starting with parallel or opposed spins."]}, "run_times": {"relaxation_and_ground_state": ["The learned potential PET-OMat, first guess at the structure, which DFT may not use (8 atoms): 9 s on 4 vCPUs (Intel Xeon).", "r²SCAN single point, 13 runs: from 6 s (8 atoms, 432 k-points, light settings) to 15 s (8 atoms, 324 k-points, spin-polarised, light settings) on 4 vCPUs (AMD EPYC), summing to 2.2 min.", "r²SCAN relaxation (8 atoms, 392 k-points, 6 steps): 14 s on 4 vCPUs (AMD EPYC).", "r²SCAN relaxation (8 atoms, 864 k-points, 5 steps): 9 s on 16 vCPUs (AMD EPYC).", "r²SCAN single point with band energies (8 atoms, 484 k-points, bands at 207 k-points): 17 s on 4 vCPUs (AMD EPYC).", "Together these used 14 vCPU-minutes."]}}